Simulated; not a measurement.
{"formula": "Eu3MnAlS7", "space_group": "P6_3", "property": "relaxed structure and formation energy", "method": {"name": "r²SCAN", "program": "dft", "known_error": "On magnetic metals in our tests, it missed measured formation enthalpies by 0.08 eV per atom and volumes by 2% on average. Its competing phases and elements may have used any of our builds. Put on one zero, their energies agreed within 0.13 meV per atom in nine of ten, but about one magnetic run in fifty ended in another state."}, "notes": ["A learned potential took the relaxation's first steps, and DFT finished it. No distortion of lower symmetry was looked for, except any that an order of spins or orbitals brings, so the crystal may be unstable against one.", "The hull is built from a list of measured and predicted phases of these elements, in the same method. Most of those were relaxed by a learned potential and then loosely by DFT, which in a few left the potential's cell as it was.", "In our tests the cohesive energies of 22 transition metals missed by 0.4 eV per atom on average, and a compound carries its elements' errors in proportion.", "The states at the Fermi level are averaged over about 0.1 eV.", "A label such as S1 counts that element's sites, in the structure's order.", "Our list of phases has no other structure of this formula, so none was compared.", "r²SCAN can make the volume of a compound of divalent Eu 5% too small.", "r²SCAN can give a metal moments that are too large, or that the real one lacks, and can choose the wrong order."], "caution": "Some of these results are doubtful; see the notes after them.", "values": {"formation_energy_eV_per_atom": -1.743, "energy_above_hull_meV_per_atom": 12, "cohesive_energy_eV_per_atom": 4.58, "band_gap_eV": 0.0, "states_at_fermi_level_per_eV_per_atom": 1.0, "unenhanced_sommerfeld_coefficient_mJ_per_K2_per_mol_of_atoms": 2.36, "density_g_per_cm3": 4.68, "volume_Å3_per_atom": 22.54, "magnetic_order": "ferromagnetic", "kind_of_order_is_decided_in_this_method": true, "net_moment_μB_per_formula_unit": 23.0, "dimensions_of_bonding": 3, "is_polar": true, "nearest_neighbours_Å": {"Al–S": 2.21, "Mn–S": 2.4, "Eu–S": 2.82}, "neighbours": {"Eu": "7 S at 2.82 to 3.04 Å [1 more S at 3.89 Å]", "Mn": "6 S (3 at 2.40 and 3 at 2.48 Å) [MnS₆ octahedron, angles 82 to 96°]", "Al": "4 S (1 at 2.21 and 3 at 2.24 Å) [AlS₄ tetrahedron, angles 105 to 113°]", "S1": "1 Al at 2.21 Å and 3 Eu at 2.83 Å", "S2": "2 Mn at 2.40 and 2.48 Å (79° apart) and 3 Eu (1 at 2.96, 1 at 3.03 and 1 at 3.04 Å)", "S3": "1 Al at 2.24 Å and 3 Eu (1 at 2.82 and 2 at 2.93 Å)"}, "shortest_distances_of_other_pairs_Å": {"Mn–Mn": 3.1, "Eu–Mn": 3.59, "Eu–Al": 3.61}, "lowest_mixture_of_other_formulas": [{"formula": "Eu2AlS4", "space_group": "Pnma", "share_of_atoms": 0.583, "formation_energy_eV_per_atom": -1.95, "structure_is_by_analogy": true}, {"formula": "Eu3S4", "space_group": "I-43d", "share_of_atoms": 0.194, "formation_energy_eV_per_atom": -2.19, "structure_is_from": "the Materials Project"}, {"formula": "MnS2", "space_group": "P-3m1", "share_of_atoms": 0.167, "formation_energy_eV_per_atom": -0.782, "structure_is_by_analogy": true}, {"formula": "MnS", "space_group": "F-43m", "share_of_atoms": 0.056, "formation_energy_eV_per_atom": -1.12, "structure_is_from": "the Materials Project"}], "energy_above_that_mixture_meV_per_atom": 12}, "structure": {"cell": {"a": 10.039, "c": 6.198}, "sites": [["Eu", "6c", 0.1429, 0.3875, 0], ["Mn", "2a", 0, 0, 0.3183], ["Al", "2b", "1/3", "2/3", 0.4224], ["S", "2b", "1/3", "2/3", 0.7796], ["S", "6c", 0.0835, 0.2151, 0.5775], ["S", "6c", 0.1, 0.5848, 0.2789]], "relaxed_in": "r²SCAN", "before_relaxation": {"source": "a guess, made by putting other elements into another crystal's structure, and relaxing or resizing it with learned potentials", "space_group": "P6_3", "cell": {"a": 10.091, "c": 6.22}, "sites": [["Eu", "6c", 0.1431, 0.3884, 0], ["Mn", "2a", 0, 0, 0.3297], ["Al", "2b", "1/3", "2/3", 0.4225], ["S", "2b", "1/3", "2/3", 0.779], ["S", "6c", 0.0856, 0.214, 0.5906], ["S", "6c", 0.1014, 0.5866, 0.2788]]}}, "notes_on_the_results": {"notes": ["Through its 7 S, Eu shares a face with 1 Mn, edges with 4 Eu, 1 Mn and 1 Al, and corners with 6 Eu, 1 Mn and 2 Al. Through its 6 S, Mn shares faces with 3 Eu and 2 Mn, edges with 3 Eu, and corners with 3 Eu. Through its 4 S, Al shares edges with 3 Eu, and corners with 6 Eu.", "The formation energy is relative to distorted bcc Eu (antiferromagnetic in r²SCAN), antiferromagnetic δ-Mn (lower in r²SCAN than its usual form), fcc Al and orthorhombic S₈.", "The MnS in the mixture lies 45 meV per atom below its usual form, which is in space group Fm-3m (COD 9008675).", "The relaxed crystal is itself among the listed phases, one built by analogy with a form of Sm₃MnAlS₇.", "The Mn ions lie on a symmetry axis and, by a rough count from the net moment, may have their d level partly filled. Uniform strains that split it led to no clearly lower state, but no run started from a Jahn–Teller distortion that alternates from ion to ion. So r²SCAN could have missed a gap that needs such a distortion, or an order of the orbitals or charges.", "Any gap is under 0.05 eV, as the valence and conduction bands touch or nearly do. r²SCAN puts europium's filled 4f states too high, which often closes a gap, and then makes its magnetic order unreliable. In that functional the crystal's electrons nearly fill whole bands, so the real one may well be a semiconductor."]}, "run_times": {"relaxation_and_ground_state": ["The learned potential PET-OMat, first guess at the structure, which DFT may not use (24 atoms): 12 s on 4 vCPUs (Intel Xeon).", "r²SCAN single point, 2 runs (24 atoms, 36 k-points, spin-polarised): 55 s and 60 s (light settings) on 4 vCPUs (Intel Xeon).", "r²SCAN single point, 16 runs (spin-polarised): from 13 s (24 atoms, 96 k-points, light settings) to 6.5 min (96 atoms, 24 k-points, light settings) on 16 vCPUs, summing to 21 min.", "r²SCAN relaxation (24 atoms, 96 k-points, spin-polarised, 6 steps): 69 s on 16 vCPUs (Intel Xeon).", "r²SCAN single point with band energies, 2 runs (24 atoms, 288 k-points, spin-polarised): 93 s (bands at 18 k-points) and 3.6 min (bands at 86 k-points) on 16 vCPUs (Intel Xeon).", "Together these used 7.3 vCPU-hours."]}}